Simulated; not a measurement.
{"formula": "BaCaAg2Sb2", "space_group": "P-3m1", "property": "orbital make-up of the electronic states", "method": {"name": "r²SCAN+rVV10, with Löwdin's projections of the states", "program": "our DFT code", "known_error": "In our tests on 61 crystals, our DFT code and VASP agreed within 0.05 eV on a centre and 1 point on a share nine times in ten, but another choice of orbitals often changes a share by 10 to 60% of itself, and typically moves a centre by 0.1 eV, or by 0.3 for an early metal's d and 0.7 for a metal's p."}, "notes": ["Our DFT code projects the states on free atoms' orbitals, made orthogonal by Löwdin's method, and our own script averages over energy, so counts and shares are approximate.", "A shell's centre is the mean energy of the middle 80% of its filled states, over all its element's atoms, and its marks are the means around their 10% and 90% points. Its count includes its share of the bonds, so a formally empty shell has one too.", "Energies are from the valence-band top, and states are counted down to −12 eV, or −17 for Ba 5p, Sb 5s and Sb 5p. A shell may have gaps between its marks, so its centre is a mean and needn't be a level. Weight in a distant band can pull a mark far out, and the centre too.", "The shares of the highest filled and the lowest empty state are means over any states that are degenerate with them. Those within 0.3 eV can differ, since a flatter band nearby can outweigh that state.", "The rest of the states lies in shells that aren't named, such as most elements' outer s, or in no orbital, as between the atoms. Most metals' empty p shells aren't projected on, so their neighbours' counts and shares take in part of that weight.", "The empty d shells of Ba and Ca are projected on for the shares, and not for the counts.", "The d shells of Ba and Ca are wide enough to take in part of the neighbours' states, so their weight in the filled states can be too high.", "These states are calculated without spin–orbit coupling, which would split Ba 5p and Sb 5p, and could mix or swap the make-up of the band edges."], "caution": "The crystal's structure or ground state is in some doubt; see the notes after the results.", "values": {"filled_shells": {"Ba 5p": {"electrons_per_atom": 6.0, "centre_eV": -14.25, "lower_mark_eV": -14.4, "upper_mark_eV": -13.9}, "Ag 4d": {"electrons_per_atom": 9.9, "centre_eV": -5.47, "lower_mark_eV": -5.9, "upper_mark_eV": -4.6}, "Sb 5s": {"electrons_per_atom": 1.7, "centre_eV": -9.81, "lower_mark_eV": -10.3, "upper_mark_eV": -6.4}, "Sb 5p": {"electrons_per_atom": 4.6, "centre_eV": -2.71, "lower_mark_eV": -5.6, "upper_mark_eV": -1.3}}, "shares_within_0.3_eV_of_the_valence_band_top_percent": {"Sb 5p": 74, "Ag 4d": 12, "Ba 5d": 5, "Ca 3d": 4, "the rest": 6}, "shares_within_0.3_eV_of_the_conduction_band_bottom_percent": {"Ba 5d": 45, "Ca 3d": 20, "Sb 5p": 9, "Ag 4d": 4, "Sb 5s": 2, "the rest": 20}, "shares_of_the_highest_filled_state_percent": {"Sb 5p": 82, "Ag 4d": 13, "the rest": 6}, "shares_of_the_lowest_empty_state_percent": {"Ba 5d": 30, "Ca 3d": 29, "Sb 5p": 7, "Ag 4d": 6, "Sb 5s": 3, "the rest": 25}}, "structure": {"cell": {"a": 4.774, "c": 8.475}, "sites": [["Ba", "1a", 0, 0, 0], ["Ca", "1b", 0, 0, 0.5], ["Ag", "2d", "1/3", "2/3", 0.3], ["Sb", "2d", "1/3", "2/3", 0.7315]], "relaxed_in": "r²SCAN+rVV10", "starting_structure": "a calculated one from the Alexandria database"}, "ground_state": {"method": "r²SCAN+rVV10", "program": "our DFT code", "energy_above_hull_meV_per_atom": 1, "magnetic_order": "none"}, "notes_on_the_results": {"notes": ["The highest energy at which Ba 5p holds most of the states is −14.06 eV, and the next band begins 3.30 eV above that.", "The remaining notes are on the crystal's structure and ground state.", "In r²SCAN+rVV10, a gap as narrow as this crystal's is often half the real one, or less."]}, "run_times": {"this_property": ["Our DFT code, r²SCAN+rVV10 single point with density of states, 2 runs (6 atoms, 405 k-points, 1,372-point k-mesh for the density of states): 12 to 14 s each on 16 vCPUs (AMD EPYC).", "Of these, the runs added for the analysis of the shells (methods run: r²SCAN+rVV10) used 3.2 vCPU-minutes.", "Of these, the runs added for the analysis of the band edges (methods run: r²SCAN+rVV10) used 3.7 vCPU-minutes.", "A calculation may also rest on runs that weren't added for it."]}}